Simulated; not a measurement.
{"reaction": "SbH2I → SbH2 + I", "what": "Loss of I from dihydridoiodoantimony as a radical, in the gas", "about": "Each species is calculated as one uncharged molecule in vacuum, in its lowest form found, whatever its form in a real solid, liquid or vapour. Molecules are chosen to fill series, and some have never been made.", "series": ["Loss of I from MH2I as a radical, in the gas", "Loss of X from SbH2X as a radical, in the gas", "Loss of I from SbIZ2 as a radical, in the gas"], "method": {"program": "The DFT code, in Gaussian basis sets, with all electrons and scalar relativity (X2C).", "structures": "Shapes, conformers and spins were searched with the learned potential OrbMol-v2. The lowest few of each spin were then relaxed in PBE0-D3(BJ), which also gave the harmonic vibrations. That used x2c-TZVPPall on C and H, and the energies' basis on other atoms.", "energies": "Single points on those structures, each with a search for lower electronic states, in x2c-TZVPPall (quadruple zeta from K on) with added diffuse functions, and with no counterpoise correction. Open shells are unrestricted, and so is a singlet where that lowers it. Each species has the spin that is lowest in ωB97M-V, which is the main method. ωB97M(2) is a double hybrid.", "CCSD(T)": "On restricted Hartree–Fock orbitals, in x2c-TZVPPall, plus MP2's change on going to x2c-QZVPPall with added diffuse functions. Hf to Hg instead have cc-pwCVTZ-PP and cc-pwCVQZ-PP, with core potentials. The valence is correlated, with any shells just under it, and the rest is frozen. It isn't extrapolated to a complete basis.", "thermal_terms": "An ideal gas at 1 bar, of rigid rotors with PBE0-D3(BJ)'s unscaled harmonic vibrations. The entropy of modes under about 100 cm⁻¹ is damped by Grimme's formula. Only one conformer counts, so entropies and free energies of floppy molecules are rough. All the methods share these terms, and the spin–orbit shift.", "charges_and_bond_orders": "Intrinsic charges and spin populations come from the DFT code's own form of intrinsic atomic orbitals, and bond orders are Wiberg–Mayer indices in similar orbitals.", "spin_orbit_coupling": "Its shift is that of self-consistent two-component PBE0, in a triple-zeta basis with spin–orbit core potentials on heavy atoms. A light degenerate radical has its first-order lowering instead, and a free F, Cl or Br atom has its hydride's shift plus that lowering (an atom's from the DFT code's built-in PBE atom)."}, "check_against_measurements": "On 36 measured main-group bond enthalpies (nearly all to H, halogens or alkyls, and none of them to Ga or In), ωB97M-V is off by a mean of 10 kJ/mol (3.1%), and passes the marks that were set beforehand. Its changes between like molecules are 18% off, and 40 of the 40 clear ones have the right sign. The other methods' mean errors are PBE0-D3(BJ) 4.7% on 39, r²SCAN-D4 5.4% on 39, ωB97M(2) 3.3%, CCSD(T) 3.3% on 38. Cases that the two ωB97M functionals were probably fitted to don't count for those.", "check_of_the_search": "Of 139 random reactions that were searched again, with 2.5 times the effort and other random starts, 0 of 263 species and 2 of 32 saddles came out over 4 kJ/mol lower. The largest fall in a barrier was 41 kJ/mol (13%). The reaction enthalpies moved by a mean of 0.1 kJ/mol (0.04%). That leaves out 1 whose repeat hadn't ended.", "products_less_reactants": {"enthalpy_at_298_K_kJ_per_mol": {"ωB97M-V": 194.7, "PBE0-D3(BJ)": 211.2, "r²SCAN-D4": 204.4, "ωB97M(2)": 208.3, "CCSD(T)": 202.8}, "agreement": "The 5 values agree on its sign. They span 16 kJ/mol, or 8% of ωB97M-V's.", "its_parts_kJ_per_mol": {"ωB97M-V electronic energy": 230.5, "spin–orbit shift": -31.5, "PBE0-D3(BJ) zero-point energy": -8.1, "heating to 298 K": 3.8}, "PBE0-D3(BJ)_entropy_at_298_K_J_per_mol_K": 117, "ωB97M-V_Gibbs_energy_at_1_bar_kJ_per_mol": {"298 K": 160, "500 K": 136, "700 K": 113}, "D3(BJ)_dispersion's_part_of_PBE0's_value_kJ_per_mol": 6.2}, "the_broken_bond_in_PBE0-D3(BJ)": {"ligand": "I", "distances_Å": {"Sb–I": 2.724}, "bond_order": 0.96, "relaxed_force_constant_N_per_m": 150, "ligand's_intrinsic_charge_e": -0.23, "ligand's_Bader_charge_e": -0.37, "electronic_energy_to_part_the_unrelaxed_fragments_kJ_per_mol": 246, "their_relaxation_afterwards_kJ_per_mol": {"the rest": 0, "the ligand": 0}}, "ceilings_on_the_rate": {"method": "A rough ceiling, as no path was searched: the equilibrium constant, times the rate at which the two products would rejoin if every collision of hard spheres 5 Å across did so, and at most kT/h. A barrier to rejoining, a change of spin or the need to line up makes the real rate lower, perhaps by powers of ten. It's the forward rate alone, in the high-pressure limit, so a small molecule at a reactor's pressure can be far slower, and a surface far faster. The rates aren't checked against measurements, and an error of 10 kJ/mol changes one 8-fold at 300 °C. The methods share their entropies, whose error can be tenfold too, and isn't in the spread.", "200 °C": {"log10_of_the_rate_per_s": {"ωB97M-V": -5.7, "PBE0-D3(BJ)": -7.5, "r²SCAN-D4": -6.8, "ωB97M(2)": -7.2, "CCSD(T)": -6.6}, "spread_across_methods_in_powers_of_ten": 1.8, "in_ωB97M-V": {"set_by": "the products' parting", "ΔH_kJ_per_mol": 195, "log10_of_the_prefactor_of_exp(−ΔH/RT)_per_s": 15.8}}, "300 °C": {"log10_of_the_rate_per_s": {"ωB97M-V": -2.0, "PBE0-D3(BJ)": -3.5, "r²SCAN-D4": -2.9, "ωB97M(2)": -3.2, "CCSD(T)": -2.7}, "spread_across_methods_in_powers_of_ten": 1.5, "in_ωB97M-V": {"set_by": "the products' parting", "ΔH_kJ_per_mol": 195, "log10_of_the_prefactor_of_exp(−ΔH/RT)_per_s": 15.8}}, "400 °C": {"log10_of_the_rate_per_s": {"ωB97M-V": 0.6, "PBE0-D3(BJ)": -0.7, "r²SCAN-D4": -0.1, "ωB97M(2)": -0.4, "CCSD(T)": 0.0}, "spread_across_methods_in_powers_of_ten": 1.3, "in_ωB97M-V": {"set_by": "the products' parting", "ΔH_kJ_per_mol": 195, "log10_of_the_prefactor_of_exp(−ΔH/RT)_per_s": 15.7}}}, "species": [{"species": "SbH2I", "name": "dihydridoiodoantimony", "formula": "H2ISb", "spin": "singlet", "starts_relaxed": {"by the learned potential": 16, "by DFT, until clearly higher": 3}, "in_PBE0-D3(BJ)": {"bonds_to_the_centre": [{"ligand": "H", "count": 2, "distances_Å": {"Sb–H": 1.711}, "bond_order": 0.97, "relaxed_force_constant_N_per_m": 225, "ligand's_intrinsic_charge_e": -0.08}, {"ligand": "I", "count": 1, "distances_Å": {"Sb–I": 2.724}, "bond_order": 0.96, "relaxed_force_constant_N_per_m": 150, "ligand's_intrinsic_charge_e": -0.23}], "angles_degrees": {"H–Sb–H": [91], "H–Sb–I": [94]}, "centre's_charge_e": {"intrinsic": 0.4, "Bader": 1.0}, "dipole_moment_D": 1.97, "highest_filled_level_eV": -7.19, "orbital_gap_eV": 5.08, "zero_point_energy_kJ_per_mol": 36.5, "entropy_at_298_K_J_per_mol_K": 299, "strongest_harmonic_infrared_bands_[cm⁻¹,km/mol]": [[202, 11], [581, 37], [833, 26], [1958, 251]], "atoms_Å": "Sb 0.000 0.000 0.000; H 0.106 1.494 -0.827; H -0.599 0.795 1.392; I 2.590 0.063 0.843"}}, {"species": "SbH2", "name": "antimony dihydride", "formula": "H2Sb", "spin": "doublet", "⟨S²⟩_in_ωB97M-V": 0.754, "starts_relaxed": {"by the learned potential": 8, "by DFT, until clearly higher": 3}, "in_PBE0-D3(BJ)": {"bonds_to_the_centre": [{"ligand": "H", "count": 2, "distances_Å": {"Sb–H": 1.712}, "bond_order": 0.99, "relaxed_force_constant_N_per_m": 225, "ligand's_intrinsic_charge_e": -0.09}], "angles_degrees": {"H–Sb–H": [90]}, "centre's_charge_e": {"intrinsic": 0.17, "Bader": 0.66}, "centre's_intrinsic_spin_population": 1.05, "dipole_moment_D": 0.24, "highest_filled_level_eV": -6.38, "orbital_gap_eV": 3.27, "zero_point_energy_kJ_per_mol": 28.4, "entropy_at_298_K_J_per_mol_K": 235, "strongest_harmonic_infrared_bands_[cm⁻¹,km/mol]": [[839, 34], [1955, 329]], "atoms_Å": "Sb 0.000 0.000 0.000; H -0.379 -0.362 1.630; H 1.387 -0.999 0.090"}}, {"species": "I", "name": "iodine atom", "formula": "I", "smiles": "[I]", "spin": "doublet", "⟨S²⟩_in_ωB97M-V": 0.753}], "run_times": ["search over shapes, conformers and spins, with the learned potential OrbMol-v2, 2 runs (3 to 4 atoms): 14 to 26 s each on 4 vCPUs (AMD EPYC).", "PBE0-D3(BJ) relaxations and vibrations, in the DFT code, 3 runs (1 to 4 atoms): 6 to 199 s each on 4 vCPUs (AMD EPYC).", "single points in four functionals, with PBE0's charges and bond orders, in the DFT code, 3 runs (1 to 4 atoms): 7 to 62 s each on 4 vCPUs (AMD EPYC).", "PBE0 single points without and with spin–orbit coupling, in the DFT code, 3 runs (1 to 4 atoms): 4 to 10 s each on 4 vCPUs (AMD EPYC).", "CCSD(T) in a triple-zeta basis, and MP2 in a quadruple-zeta one, in the DFT code (4 atoms): 14 s on 8 vCPUs (AMD EPYC).", "CCSD(T) in a triple-zeta basis, and MP2 in a quadruple-zeta one, in the DFT code, 2 runs (1 to 3 atoms): 5 to 6 s each on 4 vCPUs (AMD EPYC).", "PBE0-D3(BJ) single points of the two unrelaxed fragments, in the DFT code (3 atoms): 10 s on 4 vCPUs (AMD EPYC)."]}